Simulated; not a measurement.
{"material": "amorphous SiO₂/largely crystalline HfO₂ with an oxide layer of 75% Be and 25% Ge", "family": "dipole layers between amorphous silica and largely crystalline hafnia", "design": {"dopant": "Be", "codopant": "Ge", "share": 25}, "added_cations_1e14_per_cm2": {"Be": 5.44, "Ge": 1.81}, "method": "Learned potentials made this structure. NEP89 quenched the two films, and PET-MAD relaxed them, and then, with every mass set to 25 u, melted the middle of the stack at 5000 K, held it at 3200 K for 4.5 ps, cooled it to 1400 K in 9 ps and then to 100 K, and relaxed it. r²SCAN at 500 eV (PAW, Γ point, dipole correction) then relaxed it for up to 12 steps, towards 0.12 eV/Å. Atoms tagged 0 stayed where the potentials put them, and those tagged 2 moved as one body. The undoped stacks' and crystalline oxides' values were calculated beforehand in the DFT code, with the same PAW files. A threshold shift is the vacuum step of a blank, which is the same stack with a layer of HfO₂, less this stack's.", "check_against_measurements": "This method missed its check: for six elements, differences between mean shifts were 0.32 V off, where 0.25 was allowed and predicting no change gives 0.44. That supports a large change's direction, and not its size. The other quantities are unchecked. No measured shift was compared for Be. No measured shift was compared for Ge.", "limits": "There is no silicon channel, gate metal or fixed charge, and the layer was put at the interface by hand. The potentials have no explicit long-range electrostatics. PET-MAD's energies favour large dipoles more than r²SCAN's do, so it probably exaggerates differences between layers. The slab's free faces can set its gap. The melt's height is fixed by an assumed volume for each oxide, which the added thickness mostly repeats.", "note": "This is one small glass. Its step scatters from glass to glass by 0.6 to 1.2 V, depending on the layer, so only the mean of many is a prediction. A state's shares are as the DFT code divides it among the atoms, and another division would give other shares.", "zero_of_the_shifts": "The blank only adds HfO₂ to HfO₂, which should shift nothing, yet its vacuum step lies 0.26 ± 0.05 V from that of the stack with no layer, for an unknown cause. So the zero of these shifts is unsure by about that much, and those from the blank were mostly more negative than the measured ones.", "threshold_shift_of_all_cells_V": {"mean": 0.095, "standard_error": 0.079, "cells": 124, "mean_from_the_stack_with_no_layer": 0.355}, "r2SCAN": {"vacuum_step_hafnia_less_silica_eV": -2.893, "slab_gap_eV": 3.28, "highest_filled_state_shares": {"Si": 0.03, "O": 0.94, "Hf": 0.0, "Be": 0.02, "Ge": 0.0}, "lowest_empty_state_shares": {"Si": 0.0, "O": 0.4, "Hf": 0.6, "Be": 0.0, "Ge": 0.0}, "threshold_shift_V": 0.976, "largest_force_left_eV_per_angstrom": 0.093, "dopants": {"Be": {"effective_coordination_number": 3.01, "oxygen_bond_angstrom": 1.568, "share_of_its_oxygens_on_Si": 0.41, "share_of_its_oxygens_on_Hf": 0.71}, "Ge": {"effective_coordination_number": 4.46, "oxygen_bond_angstrom": 1.792, "share_of_its_oxygens_on_Si": 0.11, "share_of_its_oxygens_on_Hf": 0.78}}, "Si_O_Si_bridges": 42, "oxygens_on_one_Si": 12, "O_O_bonds": 0}, "structure_from_the_learned_potentials": {"cell_angstrom": [10.5, 10.5, 28.0], "elements": "Si Si O O Si O Si O O O O O Si O O O Si O O O O Si O O Si O O O O O Si O O O O O O Si O O Si O O O Si O O O O O O Si O Si O O O Si O Si Si O Si Si Si Si Si O Si O Si O O O O Hf O Hf O O Hf O O Hf Hf Hf O Hf Hf O Hf O O O O O O O O Hf Hf O O O Hf Hf O Hf O O O O O Hf O O Hf Hf O O O Hf O O O O O Hf O O O Hf Hf O O O O Hf Hf Hf O O O O O Be Be O Be Be Be O Be Ge O O O O Ge O O O", "tags": "111011001010100101001111001110011000111011100111001000000111101000000110222122221111121121111222212122212212221121122211112111211122212211212121111111111111111111", "positions_angstrom": [[9.428, 4.439, 14.296], [0.548, 5.957, 10.383], [9.886, 7.128, 10.157], [8.092, 8.083, 7.92], [0.324, 3.222, 9.126], [4.175, 1.774, 16.264], [3.524, 4.917, 7.946], [3.116, 3.634, 7.002], [2.662, 8.92, 10.644], [4.098, 6.416, 5.454], [5.24, 2.269, 9.483], [0.769, 2.7, 6.025], [2.714, 7.638, 11.606], [2.774, 8.664, 6.424], [2.64, 6.227, 7.587], [7.612, 1.427, 9.962], [5.498, 5.743, 6.086], [0.717, 4.801, 9.223], [1.29, 6.825, 5.498], [4.812, 10.078, 6.018], [5.209, 9.287, 10.443], [4.838, 3.681, 10.21], [2.005, 6.505, 10.705], [7.752, 9.442, 10.781], [6.309, 0.128, 6.212], [5.06, 5.32, 7.593], [5.326, 3.706, 14.687], [4.766, 3.72, 11.841], [3.528, 4.332, 9.472], [6.863, 2.955, 7.656], [2.055, 2.389, 6.981], [3.426, 0.814, 11.004], [4.151, 7.215, 12.172], [10.346, 6.828, 7.839], [1.585, 2.335, 8.539], [8.13, 5.674, 8.933], [8.174, 5.431, 14.276], [7.984, 0.482, 11.29], [6.858, 0.708, 12.537], [6.619, 6.899, 6.03], [9.522, 3.893, 11.617], [10.177, 2.837, 10.556], [6.845, 7.013, 10.85], [3.594, 10.123, 8.453], [2.75, 7.057, 6.193], [8.077, 4.532, 11.27], [5.961, 4.756, 9.897], [9.433, 0.629, 11.933], [6.418, 1.572, 5.453], [9.166, 7.465, 5.598], [9.417, 3.317, 13.115], [3.431, 10.082, 6.847], [10.021, 4.987, 6.088], [7.791, 7.989, 6.313], [2.642, 0.963, 6.483], [6.151, 4.342, 5.479], [6.517, 0.387, 7.797], [4.344, 3.721, 13.399], [0.341, 5.25, 14.182], [3.754, 10.001, 10.115], [6.384, 10.124, 13.664], [9.66, 3.036, 8.008], [7.259, 5.535, 10.303], [9.029, 7.041, 8.76], [10.364, 6.546, 6.228], [6.956, 3.012, 6.022], [6.589, 1.735, 8.683], [8.534, 3.008, 5.626], [9.867, 3.431, 6.433], [0.045, 5.14, 11.67], [6.46, 8.556, 11.216], [7.341, 9.453, 5.76], [5.91, 7.256, 22.541], [8.302, 9.005, 20.534], [3.102, 0.255, 22.488], [7.987, 5.574, 18.367], [5.581, 2.006, 20.73], [9.719, 0.252, 21.019], [5.909, 0.256, 22.541], [3.053, 9.007, 20.531], [5.739, 0.385, 16.401], [3.816, 5.395, 16.772], [4.173, 3.647, 18.8], [7.915, 2.151, 18.383], [1.96, 5.371, 15.114], [7.054, 9.005, 22.118], [1.045, 5.313, 17.044], [2.628, 5.292, 18.459], [4.468, 7.256, 21.014], [1.746, 3.392, 18.583], [5.144, 7.034, 16.883], [1.251, 9.369, 17.729], [7.143, 10.236, 15.121], [5.581, 5.505, 20.729], [3.052, 2.007, 20.532], [0.66, 0.252, 22.544], [3.052, 5.509, 20.532], [4.564, 9.086, 16.807], [8.35, 3.757, 22.493], [3.111, 9.047, 18.448], [1.806, 5.503, 22.119], [5.91, 3.757, 22.543], [0.33, 9.004, 20.731], [4.407, 7.45, 14.935], [7.055, 5.505, 22.119], [1.805, 2.003, 22.119], [8.979, 6.197, 16.741], [7.054, 2.005, 22.119], [0.66, 3.754, 22.547], [3.101, 3.756, 22.487], [9.567, 0.083, 18.987], [4.241, 7.225, 18.735], [8.302, 2.007, 20.535], [2.5, 1.396, 15.002], [6.853, 7.455, 18.112], [3.102, 7.256, 22.49], [9.718, 7.253, 21.019], [4.469, 3.757, 21.015], [1.512, 0.974, 13.161], [1.881, 3.359, 15.536], [1.749, 7.128, 18.621], [5.322, 3.634, 16.71], [0.33, 5.504, 20.732], [3.441, 2.355, 13.414], [9.375, 3.799, 18.698], [6.515, 5.532, 16.49], [0.329, 2.004, 20.734], [0.334, 3.169, 17.03], [6.683, 2.164, 16.707], [3.999, 0.218, 18.927], [0.662, 7.253, 22.544], [1.807, 9.002, 22.118], [9.718, 3.753, 21.02], [6.814, 3.908, 18.406], [8.351, 7.256, 22.494], [8.351, 0.254, 22.492], [4.878, 10.292, 14.399], [8.089, 9.015, 18.48], [4.469, 0.257, 21.016], [0.23, 7.347, 17.322], [5.58, 9.006, 20.728], [1.157, 1.207, 16.607], [8.302, 5.508, 20.534], [9.477, 3.688, 15.72], [10.386, 9.702, 14.068], [0.024, 0.333, 12.95], [2.747, 1.335, 12.246], [9.395, 7.264, 18.955], [2.993, 2.613, 19.059], [4.059, 9.047, 15.066], [4.219, 6.671, 13.569], [9.427, 9.108, 16.922], [7.887, 5.805, 15.669], [1.272, 8.76, 14.319], [1.273, 7.43, 15.54], [9.394, 1.609, 17.158], [1.8, 7.812, 12.965], [2.589, 9.721, 15.051], [10.439, 0.082, 17.369], [6.366, 8.703, 12.864], [3.513, 5.161, 13.735], [6.947, 0.126, 18.15]]}, "structure_after_r2SCAN": {"cell_angstrom": [10.5, 10.5, 28.0], "elements": "Si Si O O Si O Si O O O O O Si O O O Si O O O O Si O O Si O O O O O Si O O O O O O Si O O Si O O O Si O O O O O O Si O Si O O O Si O Si Si O Si Si Si Si Si O Si O Si O O O O Hf O Hf O O Hf O O Hf Hf Hf O Hf Hf O Hf O O O O O O O O Hf Hf O O O Hf Hf O Hf O O O O O Hf O O Hf Hf O O O Hf O O O O O Hf O O O Hf Hf O O O O Hf Hf Hf O O O O O Be Be O Be Be Be O Be Ge O O O O Ge O O O", "tags": "111011001010100101001111001110011000111011100111001000000111101000000110222122221111121121111222212122212212221121122211112111211122212211212121111111111111111111", "positions_angstrom": [[9.012, 4.29, 14.136], [0.496, 5.888, 10.328], [9.853, 7.083, 10.181], [8.092, 8.083, 7.92], [0.319, 3.177, 9.104], [3.775, 1.581, 16.07], [3.524, 4.917, 7.946], [3.116, 3.634, 7.002], [2.553, 8.903, 10.588], [4.098, 6.416, 5.454], [5.169, 2.198, 9.398], [0.769, 2.7, 6.025], [2.611, 7.568, 11.455], [2.774, 8.664, 6.424], [2.64, 6.227, 7.587], [7.54, 1.417, 9.991], [5.498, 5.743, 6.086], [0.653, 4.759, 9.167], [1.29, 6.825, 5.498], [4.812, 10.078, 6.018], [5.103, 9.178, 10.412], [4.79, 3.597, 10.136], [1.964, 6.451, 10.52], [7.626, 9.365, 10.717], [6.309, 0.128, 6.212], [5.06, 5.32, 7.593], [4.984, 3.541, 14.54], [4.655, 3.564, 11.756], [3.503, 4.331, 9.464], [6.863, 2.955, 7.656], [2.055, 2.389, 6.981], [3.373, 0.761, 10.951], [4.028, 7.104, 12.023], [10.346, 6.828, 7.839], [1.585, 2.335, 8.539], [8.13, 5.674, 8.933], [7.703, 5.194, 13.998], [7.834, 0.394, 11.255], [6.704, 0.573, 12.51], [6.619, 6.899, 6.03], [9.527, 3.801, 11.539], [10.208, 2.73, 10.529], [6.752, 6.916, 10.802], [3.594, 10.123, 8.453], [2.75, 7.057, 6.193], [8.118, 4.495, 11.196], [5.978, 4.61, 9.887], [9.281, 0.533, 11.87], [6.418, 1.572, 5.453], [9.166, 7.465, 5.598], [9.29, 3.164, 13.0], [3.431, 10.082, 6.847], [10.021, 4.987, 6.088], [7.791, 7.989, 6.313], [2.642, 0.963, 6.483], [6.151, 4.342, 5.479], [6.517, 0.387, 7.797], [4.058, 3.582, 13.23], [-0.14, 5.215, 14.126], [3.69, 9.95, 10.077], [6.19, 9.956, 13.58], [9.66, 3.036, 8.008], [7.236, 5.466, 10.258], [9.029, 7.041, 8.76], [10.364, 6.546, 6.228], [6.956, 3.012, 6.022], [6.589, 1.735, 8.683], [8.534, 3.008, 5.626], [9.867, 3.431, 6.433], [0.1, 5.017, 11.632], [6.36, 8.446, 11.149], [7.341, 9.453, 5.76], [5.478, 6.991, 22.218], [7.871, 8.74, 20.211], [2.671, -0.01, 22.166], [7.595, 5.331, 18.042], [5.149, 1.74, 20.407], [9.288, -0.013, 20.696], [5.478, -0.009, 22.218], [2.621, 8.741, 20.209], [5.323, 0.161, 16.246], [3.394, 5.167, 16.486], [3.747, 3.39, 18.501], [7.529, 1.9, 18.079], [1.588, 5.182, 14.852], [6.622, 8.74, 21.796], [0.622, 5.099, 16.785], [2.194, 5.084, 18.159], [4.036, 6.99, 20.692], [1.318, 3.165, 18.309], [4.758, 6.786, 16.63], [0.836, 9.15, 17.431], [6.837, 10.008, 15.09], [5.149, 5.24, 20.406], [2.62, 1.741, 20.209], [0.229, -0.013, 22.222], [2.62, 5.244, 20.209], [4.22, 8.837, 16.588], [7.919, 3.491, 22.17], [2.686, 8.794, 18.126], [1.374, 5.237, 21.796], [5.478, 3.491, 22.22], [-0.101, 8.739, 20.408], [4.12, 7.26, 14.711], [6.623, 5.24, 21.797], [1.374, 1.738, 21.796], [8.549, 6.05, 16.417], [6.623, 1.739, 21.797], [0.228, 3.488, 22.224], [2.669, 3.49, 22.164], [9.175, -0.163, 18.662], [3.8, 6.948, 18.451], [7.87, 1.741, 20.212], [2.154, 1.235, 14.792], [6.438, 7.222, 17.869], [2.67, 6.991, 22.168], [9.286, 6.988, 20.697], [4.037, 3.491, 20.692], [1.315, 0.724, 12.958], [1.434, 3.175, 15.257], [1.321, 6.915, 18.348], [4.923, 3.4, 16.531], [-0.102, 5.238, 20.41], [3.097, 2.267, 13.244], [8.975, 3.551, 18.412], [6.138, 5.294, 16.272], [-0.102, 1.738, 20.411], [-0.08, 2.949, 16.754], [6.279, 1.929, 16.467], [3.582, -0.038, 18.608], [0.23, 6.988, 22.221], [1.375, 8.737, 21.795], [9.286, 3.488, 20.697], [6.413, 3.664, 18.169], [7.919, 6.99, 22.171], [7.92, -0.011, 22.169], [4.628, 10.105, 14.206], [7.687, 8.768, 18.155], [4.038, -0.008, 20.693], [-0.178, 7.127, 17.009], [5.148, 8.741, 20.406], [0.774, 1.001, 16.347], [7.87, 5.242, 20.211], [8.982, 3.545, 15.565], [10.163, 9.507, 13.945], [-0.156, 0.127, 12.824], [2.546, 1.208, 12.102], [8.989, 7.014, 18.645], [2.555, 2.362, 18.741], [3.794, 8.856, 14.848], [3.942, 6.477, 13.369], [9.026, 8.86, 16.6], [7.442, 5.61, 15.384], [1.065, 8.572, 14.142], [1.058, 7.243, 15.356], [8.987, 1.363, 16.82], [1.646, 7.635, 12.805], [2.344, 9.552, 14.89], [10.027, -0.153, 17.022], [6.265, 8.542, 12.798], [3.189, 5.004, 13.498], [6.552, -0.092, 17.959]]}, "run_times": ["melt and quench of 2 cells with the learned potential PET-MAD, 64 runs (162 atoms): 2,275 to 5,627 s each on 4 vCPUs (AMD EPYC, Intel Xeon).", "r²SCAN relaxation, 128 runs (162 atoms): 109 to 960 s each on 16 vCPUs (AMD EPYC, Intel Xeon).", "HSE06 single point, 4 runs (162 atoms): 334 to 816 s each on 16 vCPUs (AMD EPYC, Intel Xeon)."]}